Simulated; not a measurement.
{"material": "amorphous SiO₂/largely crystalline HfO₂ with an oxide layer of 75% Rb and 25% Nb", "family": "dipole layers between amorphous silica and largely crystalline hafnia", "design": {"dopant": "Nb", "codopant": "Rb", "share": 75}, "added_cations_1e14_per_cm2": {"Nb": 1.81, "Rb": 5.44}, "method": "Learned potentials made this structure. NEP89 quenched the two films, and PET-MAD relaxed them, and then, with every mass set to 25 u, melted the middle of the stack at 5000 K, held it at 3200 K for 4.5 ps, cooled it to 1400 K in 9 ps and then to 100 K, and relaxed it. r²SCAN at 500 eV (PAW, Γ point, dipole correction) then relaxed it for up to 12 steps, towards 0.12 eV/Å. Atoms tagged 0 stayed where the potentials put them, and those tagged 2 moved as one body. The undoped stacks' and crystalline oxides' values were calculated beforehand in the DFT code, with the same PAW files. A threshold shift is the vacuum step of a blank, which is the same stack with a layer of HfO₂, less this stack's.", "check_against_measurements": "This method missed its check: for six elements, differences between mean shifts were 0.32 V off, where 0.25 was allowed and predicting no change gives 0.44. That supports a large change's direction, and not its size. The other quantities are unchecked. No measured shift was compared for Nb. No measured shift was compared for Rb.", "limits": "There is no silicon channel, gate metal or fixed charge, and the layer was put at the interface by hand. The potentials have no explicit long-range electrostatics. PET-MAD's energies favour large dipoles more than r²SCAN's do, so it probably exaggerates differences between layers. The slab's free faces can set its gap. The melt's height is fixed by an assumed volume for each oxide, which the added thickness mostly repeats.", "note": "This is one small glass. Its step scatters from glass to glass by 0.6 to 1.2 V, depending on the layer, so only the mean of many is a prediction. A state's shares are as the DFT code divides it among the atoms, and another division would give other shares.", "zero_of_the_shifts": "The blank only adds HfO₂ to HfO₂, which should shift nothing, yet its vacuum step lies 0.26 ± 0.05 V from that of the stack with no layer, for an unknown cause. So the zero of these shifts is unsure by about that much, and those from the blank were mostly more negative than the measured ones.", "threshold_shift_of_all_cells_V": {"mean": -1.664, "standard_error": 0.115, "cells": 126, "mean_from_the_stack_with_no_layer": -1.396}, "r2SCAN": {"vacuum_step_hafnia_less_silica_eV": -0.763, "slab_gap_eV": 2.56, "highest_filled_state_shares": {"O": 0.92, "Si": 0.0, "Hf": 0.05, "Rb": 0.03, "Nb": 0.0}, "lowest_empty_state_shares": {"O": 0.32, "Si": 0.01, "Hf": 0.01, "Rb": 0.0, "Nb": 0.65}, "threshold_shift_V": -0.235, "largest_force_left_eV_per_angstrom": 0.213, "dopants": {"Nb": {"effective_coordination_number": 4.71, "oxygen_bond_angstrom": 1.906, "share_of_its_oxygens_on_Si": 0.56, "share_of_its_oxygens_on_Hf": 0.33}, "Rb": {"effective_coordination_number": 4.87, "oxygen_bond_angstrom": 2.907, "share_of_its_oxygens_on_Si": 0.52, "share_of_its_oxygens_on_Hf": 0.52}}, "Si_O_Si_bridges": 44, "oxygens_on_one_Si": 9, "O_O_bonds": 0}, "structure_from_the_learned_potentials": {"cell_angstrom": [10.5, 10.5, 30.0], "elements": "O O Si Si Si Si O Si O O O Si O O O O O O O O Si Si Si Si O O O O O O O Si O O O O O O Si O Si O O O Si Si Si Si O O Si Si Si O O O Si O O O O O O Si Si Si O O O O O O Hf O O O Hf O Hf O O Hf Hf O Hf O O O O Hf O Hf Hf O O O O O O O O O O O O O O O O Hf O O Hf Hf O Hf O O O O Hf Hf Hf O Hf Hf Hf Hf O O O O O O Hf O O O O Hf Hf O O Hf O O Rb Rb O Nb O Nb Rb Rb Rb O Rb O O O", "tags": "0100001111100111010100100100001000100110110110111110111110110001001100001121112222212221222111221122212121111112122221121212122112112221121121211111111111111111", "positions_angstrom": [[1.488, 1.186, 7.174], [3.83, 1.378, 10.337], [5.208, 3.607, 6.518], [2.001, 6.512, 8.739], [0.108, 1.765, 7.869], [2.524, 10.424, 6.948], [0.588, 1.769, 14.252], [7.817, 10.225, 10.042], [4.077, 3.441, 11.882], [4.079, 5.63, 18.89], [6.026, 2.133, 11.979], [10.142, 4.735, 8.169], [2.964, 9.984, 8.467], [0.242, 1.526, 9.467], [4.605, 9.38, 10.256], [6.929, 9.526, 11.206], [0.076, 7.246, 5.375], [0.418, 7.407, 11.467], [6.92, 10.474, 6.387], [5.158, 8.184, 12.615], [5.449, 0.636, 6.721], [6.545, 5.991, 6.66], [3.738, 4.937, 11.58], [3.738, 6.014, 6.383], [5.057, 3.62, 8.135], [6.722, 3.869, 10.078], [7.717, 6.801, 5.904], [5.443, 2.107, 6.041], [2.614, 6.814, 5.551], [1.752, 9.341, 6.016], [2.514, 7.338, 9.997], [5.653, 4.68, 9.198], [9.348, 0.839, 7.359], [1.266, 7.563, 7.743], [9.248, 10.223, 10.791], [9.539, 5.99, 7.348], [3.376, 6.123, 7.968], [2.506, 8.742, 12.155], [9.843, 3.83, 11.256], [9.103, 8.836, 6.49], [4.067, 5.248, 17.259], [0.646, 2.976, 11.743], [10.342, 3.314, 7.388], [0.855, 0.512, 11.94], [7.142, 2.558, 10.909], [9.23, 7.217, 6.304], [4.263, 1.766, 11.908], [5.368, 9.494, 11.679], [4.568, 5.342, 10.233], [9.538, 4.267, 9.681], [1.253, 1.857, 12.819], [4.172, 0.146, 9.346], [1.613, 8.334, 10.855], [8.507, 3.0, 11.715], [10.054, 5.164, 12.221], [1.015, 9.493, 9.949], [0.922, 6.031, 12.242], [7.96, 9.428, 8.584], [2.881, 1.736, 12.933], [7.449, 1.306, 9.896], [6.523, 4.466, 6.092], [3.907, 4.44, 5.955], [3.986, 0.092, 6.201], [0.222, 0.284, 10.496], [1.427, 7.761, 6.126], [8.323, 10.082, 7.157], [4.161, 5.817, 12.917], [2.128, 5.255, 11.456], [5.176, 6.732, 6.193], [1.083, 5.178, 8.779], [6.45, 5.825, 8.311], [5.37, 0.556, 8.34], [7.568, 1.713, 20.471], [3.957, 8.205, 18.727], [7.529, 4.153, 22.803], [4.144, 6.643, 16.424], [5.869, 9.6, 19.212], [9.27, 5.587, 20.888], [7.529, 7.934, 24.182], [0.534, 6.687, 22.601], [4.029, 4.158, 22.813], [5.78, 5.269, 23.086], [4.027, 7.936, 24.188], [7.614, 8.315, 18.881], [5.779, 0.025, 23.095], [0.529, 4.157, 22.812], [9.279, 1.388, 24.575], [5.814, 2.773, 20.759], [2.278, 1.392, 24.582], [4.029, 2.688, 24.206], [5.779, 1.39, 24.572], [0.5, 6.911, 20.486], [7.528, 6.917, 20.488], [2.652, 4.498, 17.136], [2.279, 9.085, 24.619], [2.279, 3.837, 24.625], [2.234, 2.781, 20.758], [9.286, 2.81, 20.625], [9.275, 3.833, 24.624], [0.532, 9.411, 22.802], [4.021, 1.439, 22.619], [0.422, 8.316, 18.909], [2.278, 6.642, 24.566], [4.022, 0.233, 19.06], [7.528, 1.435, 22.617], [0.577, 3.032, 18.818], [2.22, 0.274, 20.924], [5.711, 5.523, 20.93], [7.441, 5.575, 19.025], [5.863, 4.167, 19.261], [7.598, 0.299, 18.964], [4.017, 6.687, 22.602], [9.27, 9.492, 19.424], [0.531, 7.935, 24.187], [5.781, 9.081, 24.614], [2.279, 0.031, 23.1], [7.529, 9.408, 22.796], [5.732, 8.077, 20.584], [5.529, 9.454, 17.007], [4.027, 9.412, 22.802], [2.159, 9.569, 19.254], [0.529, 2.688, 24.207], [4.023, 1.67, 20.5], [9.28, 6.638, 24.554], [0.491, 1.718, 20.471], [9.279, 5.268, 23.086], [2.279, 5.275, 23.091], [4.019, 6.916, 20.506], [5.827, 0.266, 20.913], [5.782, 3.834, 24.625], [9.208, 4.599, 17.102], [2.293, 8.06, 20.643], [5.777, 6.64, 24.553], [0.531, 1.44, 22.62], [7.529, 2.686, 24.203], [2.347, 5.518, 20.915], [9.276, 0.288, 20.98], [9.278, 9.078, 24.612], [9.263, 8.088, 20.84], [9.257, 4.349, 18.993], [9.28, 0.025, 23.095], [7.499, 3.034, 18.852], [7.527, 6.681, 22.598], [2.194, 4.191, 19.265], [1.601, 6.616, 13.609], [5.444, 4.435, 17.085], [2.701, 1.775, 16.227], [7.306, 6.613, 16.534], [4.751, 0.228, 12.501], [3.95, 8.567, 16.805], [3.512, 8.548, 14.844], [3.469, 7.581, 13.304], [6.082, 3.35, 14.508], [0.708, 6.264, 16.36], [10.184, 9.339, 13.626], [4.018, 3.085, 19.025], [9.589, 1.976, 16.55], [0.589, 5.568, 19.018], [2.406, 9.542, 17.106], [0.437, 0.313, 18.958]]}, "structure_after_r2SCAN": {"cell_angstrom": [10.5, 10.5, 30.0], "elements": "O O Si Si Si Si O Si O O O Si O O O O O O O O Si Si Si Si O O O O O O O Si O O O O O O Si O Si O O O Si Si Si Si O O Si Si Si O O O Si O O O O O O Si Si Si O O O O O O Hf O O O Hf O Hf O O Hf Hf O Hf O O O O Hf O Hf Hf O O O O O O O O O O O O O O O O Hf O O Hf Hf O Hf O O O O Hf Hf Hf O Hf Hf Hf Hf O O O O O O Hf O O O O Hf Hf O O Hf O O Rb Rb O Nb O Nb Rb Rb Rb O Rb O O O", "tags": "0100001111100111010100100100001000100110110110111110111110110001001100001121112222212221222111221122212121111112122221121212122112112221121121211111111111111111", "positions_angstrom": [[1.488, 1.186, 7.174], [3.846, 1.382, 10.326], [5.208, 3.607, 6.518], [2.001, 6.512, 8.739], [0.108, 1.765, 7.869], [2.524, 10.424, 6.948], [0.67, 1.836, 14.266], [7.8, 10.217, 10.042], [4.056, 3.427, 11.863], [3.236, 5.315, 18.83], [6.016, 2.147, 11.992], [10.142, 4.735, 8.169], [2.964, 9.984, 8.467], [0.227, 1.535, 9.469], [4.578, 9.366, 10.237], [6.905, 9.49, 11.178], [0.076, 7.246, 5.375], [0.376, 7.364, 11.372], [6.92, 10.474, 6.387], [5.077, 8.144, 12.547], [5.449, 0.636, 6.721], [6.545, 5.991, 6.66], [3.718, 4.92, 11.562], [3.738, 6.014, 6.383], [5.057, 3.62, 8.135], [6.72, 3.867, 10.082], [7.717, 6.801, 5.904], [5.443, 2.107, 6.041], [2.614, 6.814, 5.551], [1.752, 9.341, 6.016], [2.508, 7.364, 9.982], [5.653, 4.68, 9.198], [9.348, 0.839, 7.359], [1.266, 7.563, 7.743], [9.22, 10.241, 10.783], [9.539, 5.99, 7.348], [3.376, 6.123, 7.968], [2.439, 8.737, 12.139], [9.84, 3.805, 11.236], [9.103, 8.836, 6.49], [3.21, 4.954, 17.202], [0.67, 2.99, 11.717], [10.342, 3.314, 7.388], [0.81, 0.528, 11.971], [7.131, 2.547, 10.908], [9.23, 7.217, 6.304], [4.277, 1.748, 11.898], [5.351, 9.466, 11.652], [4.569, 5.34, 10.234], [9.534, 4.273, 9.673], [1.274, 1.878, 12.804], [4.172, 0.146, 9.346], [1.56, 8.335, 10.827], [8.518, 2.961, 11.686], [10.028, 5.133, 12.214], [0.992, 9.522, 9.946], [0.88, 6.023, 12.184], [7.96, 9.428, 8.584], [2.898, 1.704, 12.902], [7.403, 1.295, 9.893], [6.523, 4.466, 6.092], [3.907, 4.44, 5.955], [3.986, 0.092, 6.201], [0.19, 0.297, 10.52], [1.427, 7.761, 6.126], [8.323, 10.082, 7.157], [4.128, 5.766, 12.927], [2.118, 5.264, 11.419], [5.176, 6.732, 6.193], [1.083, 5.178, 8.779], [6.45, 5.825, 8.311], [5.37, 0.556, 8.34], [6.72, 1.393, 20.427], [3.095, 7.875, 18.691], [6.68, 3.816, 22.747], [3.216, 6.355, 16.365], [5.058, 9.27, 19.197], [8.43, 5.25, 20.814], [6.68, 7.597, 24.126], [-0.315, 6.35, 22.545], [3.18, 3.822, 22.757], [4.931, 4.933, 23.031], [3.178, 7.6, 24.132], [6.79, 7.979, 18.855], [4.93, -0.311, 23.039], [-0.32, 3.821, 22.757], [8.43, 1.051, 24.519], [4.96, 2.453, 20.714], [1.429, 1.056, 24.526], [3.18, 2.352, 24.15], [4.93, 1.053, 24.517], [-0.337, 6.573, 20.416], [6.699, 6.578, 20.44], [1.821, 4.151, 17.088], [1.43, 8.748, 24.563], [1.43, 3.501, 24.57], [1.393, 2.451, 20.697], [8.441, 2.483, 20.565], [8.426, 3.496, 24.568], [-0.317, 9.075, 22.747], [3.172, 1.103, 22.564], [-0.412, 7.985, 18.84], [1.429, 6.306, 24.51], [3.178, -0.088, 18.986], [6.679, 1.098, 22.561], [-0.271, 2.711, 18.779], [1.376, -0.064, 20.852], [4.865, 5.19, 20.87], [6.601, 5.249, 18.962], [5.014, 3.847, 19.218], [6.754, -0.034, 18.95], [3.168, 6.351, 22.546], [8.437, 9.164, 19.384], [-0.318, 7.598, 24.131], [4.932, 8.744, 24.558], [1.43, -0.306, 23.044], [6.68, 9.071, 22.74], [4.889, 7.735, 20.541], [4.787, 9.123, 17.07], [3.178, 9.075, 22.747], [1.31, 9.245, 19.182], [-0.32, 2.351, 24.151], [3.179, 1.338, 20.447], [8.431, 6.301, 24.498], [-0.353, 1.384, 20.416], [8.43, 4.932, 23.03], [1.43, 4.938, 23.035], [3.17, 6.591, 20.461], [4.96, -0.05, 20.874], [4.933, 3.498, 24.569], [8.363, 4.219, 17.012], [1.446, 7.741, 20.581], [4.928, 6.304, 24.497], [-0.318, 1.103, 22.564], [6.68, 2.349, 24.147], [1.495, 5.193, 20.848], [8.448, -0.038, 20.93], [8.429, 8.742, 24.556], [8.438, 7.756, 20.79], [8.403, 3.994, 18.92], [8.432, -0.312, 23.04], [6.638, 2.71, 18.814], [6.678, 6.345, 22.543], [1.341, 3.864, 19.208], [1.542, 6.607, 13.55], [4.594, 4.156, 17.01], [2.854, 1.567, 16.258], [6.548, 6.384, 16.576], [4.77, 0.21, 12.48], [3.186, 8.268, 16.805], [3.37, 8.48, 14.796], [3.395, 7.535, 13.254], [5.783, 3.641, 14.4], [-0.093, 5.768, 16.127], [10.939, 9.448, 14.228], [3.182, 2.753, 18.968], [9.419, 1.806, 16.317], [-0.254, 5.246, 18.927], [1.602, 9.224, 16.934], [-0.394, -0.018, 18.893]]}, "run_times": ["melt and quench of 2 cells with the learned potential PET-MAD, 64 runs (160 atoms): 2,134 to 6,205 s each on 4 vCPUs (AMD EPYC, Intel Xeon).", "r²SCAN relaxation, 126 runs (160 atoms): 122 to 906 s each on 16 vCPUs (AMD EPYC, Intel Xeon).", "HSE06 single point, 4 runs (160 atoms): 405 to 897 s each on 16 vCPUs (AMD EPYC, Intel Xeon)."]}